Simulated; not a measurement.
{"formula": "Pd5Se", "space_group": "C2/m", "property": "relaxed structure and formation energy", "method": {"name": "r²SCAN", "program": "dft", "known_error": "On alloys and other crystals with few anions or none in our tests, it missed measured formation enthalpies by 0.05 eV per atom and volumes by 1.5% on average. Its competing phases and elements may have used one too. Put on one zero, their energies agreed within 0.13 meV per atom in nine of ten, but about one magnetic run in fifty ended in another state."}, "notes": ["A learned potential took the relaxation's first steps, and DFT finished it. No distortion of lower symmetry was looked for, except any that an order of spins or orbitals brings, so the crystal may be unstable against one.", "The hull is built from a list of measured and predicted phases of these elements, in the same method. Most of those were relaxed by a learned potential and then loosely by DFT, which in a few left the potential's cell as it was.", "In our tests the cohesive energies of 22 transition metals missed by 0.4 eV per atom on average, and a compound carries its elements' errors in proportion.", "The states at the Fermi level are averaged over about 0.1 eV.", "A label such as Pd1 counts that element's sites, in the structure's order.", "The formation energy is relative to fcc Pd (ferromagnetic in r²SCAN, unlike the real metal; the moments lower it by about 10 meV per atom) and trigonal Se."], "structure": {"cell": {"a": 9.22, "b": 4.381, "c": 5.435, "beta": 122.8}, "sites": [["Pd", "2a", 0, 0, 0], ["Pd", "4i", 0.3076, 0, 0.6737], ["Pd", "4i", 0.3586, 0, 0.2065], ["Se", "2c", 0, 0, 0.5]], "relaxed_in": "r²SCAN", "before_relaxation": {"source": "a calculated one from the Alexandria database", "space_group": "C2/m", "cell": {"a": 9.304, "b": 4.412, "c": 5.49, "beta": 122.73}, "sites": [["Pd", "2a", 0, 0, 0], ["Pd", "4i", 0.3082, 0, 0.6744], ["Pd", "4i", 0.3578, 0, 0.2063], ["Se", "2c", 0, 0, 0.5]]}}, "values": {"formation_energy_eV_per_atom": -0.097, "energy_above_hull_meV_per_atom": 48, "cohesive_energy_eV_per_atom": 3.93, "band_gap_eV": 0.0, "states_at_fermi_level_per_eV_per_atom": 0.8, "unenhanced_sommerfeld_coefficient_mJ_per_K2_per_mol_of_atoms": 1.89, "density_g_per_cm3": 11.0, "volume_Å3_per_atom": 15.38, "magnetic_order": "none", "dimensions_of_bonding": 3, "is_polar": false, "nearest_neighbours_Å": {"Pd–Se": 2.46}, "neighbours": {"Pd1": "2 Se at 2.72 Å and 12 Pd at 2.77 to 3.19 Å", "Pd2": "1 Se at 2.46 Å and 10 Pd at 2.67 to 3.19 Å [2 more Se at 3.26 Å]", "Pd3": "2 Se at 2.61 Å and 11 Pd at 2.67 to 3.06 Å [1 more Se at 3.45 Å]", "Se": "8 Pd (2 at 2.46, 4 at 2.61 and 2 at 2.72 Å) [SePd₈ cube]"}, "lowest_mixture_of_other_formulas": [{"formula": "Pd4Se", "space_group": "P-42_1c", "share_of_atoms": 0.833, "formation_energy_eV_per_atom": -0.174, "structure_is_from": "the Materials Project"}, {"formula": "Pd", "share_of_atoms": 0.167}], "energy_above_that_mixture_meV_per_atom": 48}, "notes_on_the_results": {"notes": ["Another structure of this formula, one from Alexandria in space group Cm, is level with the crystal, and has nearly the same volume.", "No lower state came from starting with parallel or opposed spins."]}, "run_times": {"relaxation_and_ground_state": ["The learned potential PET-MAD, first guess at the structure, which DFT may not use (6 atoms): 10 s on 4 vCPUs (AMD EPYC).", "r²SCAN single point, 11 runs (6 atoms): from 9 s (384 k-points, light settings) to 26 s (384 k-points, spin-polarised, light settings) on 4 vCPUs, summing to 3.1 min.", "r²SCAN single point (12 atoms, 192 k-points, spin-polarised, light settings): 14 s on 16 vCPUs (AMD EPYC).", "r²SCAN relaxation, 2 runs (6 atoms): 8 s (972 k-points, 4 steps) and 9 s (420 k-points, 5 steps) on 16 vCPUs (AMD EPYC).", "r²SCAN single point with band energies (6 atoms, 480 k-points, bands at 636 k-points): 12 s on 16 vCPUs (AMD EPYC).", "Together these used 24 vCPU-minutes."]}}